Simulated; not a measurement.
{"formula": "BaAl2Ge2", "space_group": "I4/mmm", "property": "Bader charges", "method": {"name": "r²SCAN, with Bader's analysis of the density", "program": "our DFT code", "known_error": "In our tests on over 100 crystals, our DFT code's and VASP's mean charges of an element differed by 0.01 e in the median, and by about 0.3 e at most, in perchlorates, where our DFT code's match a calculation with all the electrons."}, "notes": ["A Bader charge is not an oxidation state: in a salt it's usually smaller, and in an alloy it also counts how the atoms share the space.", "Our own script averages the atoms' charges, and gives any maximum of the density on a bond between two like atoms of a non-metal or metalloid to those atoms.", "Electrons between the atoms, as in an electride, count as an atom's unless the density has a maximum there.", "The remaining notes are on the crystal's structure and ground state.", "A crystal with this formula and space group has been made, but this one began from another, predicted structure, and needn't have the same arrangement of atoms."], "values": {"mean_charges_e": {"Ba": 1.25, "Al": 0.87, "Ge": -1.5}, "mean_basin_volumes_Å3": {"Ba": 26.2, "Al": 15.4, "Ge": 29.7}}, "structure": {"cell": {"a": 4.768, "c": 10.244}, "sites": [["Ba", "2a", 0, 0, 0], ["Al", "4e", 0, 0, 0.3682], ["Ge", "4d", 0, 0.5, 0.25]], "relaxed_in": "r²SCAN", "starting_structure": "a calculated one from the Alexandria database"}, "ground_state": {"method": "r²SCAN", "program": "our DFT code", "energy_above_hull_meV_per_atom": 106, "magnetic_order": "none"}, "notes_on_the_results": {"notes": ["The remaining notes are on the crystal's structure and ground state.", "The crystal lies 106 meV per atom above another structure of this formula, a measured one (COD 1532737) in space group Pnma."]}, "run_times": {"this_property": ["Our DFT code, r²SCAN single point with Bader charges (5 atoms, 864 k-points): 21 s on 4 vCPUs (Intel Xeon)."]}}